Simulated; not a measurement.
{"formula": "ScCoNiZn", "space_group": "F-43m", "property": "optical response and colour of a metal", "method": {"name": "r²SCAN", "program": "dft", "known_error": "In our tests on 21 metals, its reflectance near 633 nm missed the measured one by 4 percentage points in the median, but by 19 to 28 in copper, TiN and AuAl₂, and in an earlier test by 38 in VN."}, "notes": ["The spectrum is that of independent particles, without local fields or spin–orbit coupling. The free electrons' damping isn't calculated, but taken as 0.1 eV. The transitions between bands are smeared by 0.1 eV, and their lifetimes, which would smooth peaks and dips, are left out.", "A reflectance is a flat surface's at normal incidence, and the colour is that of its mirror reflection in daylight. They and ε are means over polarisations. The film is free-standing and has that mean ε, and the sunlight is AM1.5G. The sphere is far smaller than the wavelength, and a value for a range is a mean over photon energy.", "These are the figures of the magnetic order that is given, and can change much with that order. The plasma energy and colour can be far off if the moments are false. Its magnetic order, with its orbitals, has less symmetry than the structure, and so adds to any difference between polarisations. Domains, or warmth, would average that part out.", "The lowest plasmon is taken as the first energy at which ε₁ rises through zero with an ε₂ under 2, or under 5 if that zero is sharp. The strongest peak of energy loss can lie far higher. Over 8 eV ε₁ often grazes zero, so the plasmon can be many eV wide, and another zero could have counted. Its energy hasn't been tested against measurement.", "The remaining notes are on the crystal's structure and ground state.", "r²SCAN puts the magnetic metals Cr, Fe and Co too low in energy beside many of their compounds, so one that has been made can seem unstable, most of all where that element is among its competing phases.", "r²SCAN can give a metal moments that are too large, or that the real one lacks, and can choose the wrong order."], "caution": "The crystal's structure or ground state is in some doubt; see the notes after the results.", "values": {"unscreened_plasma_energy_of_free_electrons_eV": 3.74, "lowest_plasmon_eV": 14.42, "interband_onset_eV": null, "reflectance_percent": {"450 nm": 51, "550 nm": 58, "633 nm": 60, "650 nm": 60}, "permittivity_at_633_nm": {"ε1": -4.6, "ε2": 23}, "interband_ε2": {"0.5 eV": 67, "0.75 eV": 40, "1 eV": 34, "1.25 eV": 32, "1.5 eV": 27, "2 eV": 22, "3 eV": 9.9, "5 eV": 9.1}, "plasmonic_quality_−ε1/ε2_at_633_nm": 0.2, "colour_CIELAB": {"L*": 81, "a*": -1, "b*": 6, "C*": 6}, "sunlight_absorbed_by_an_opaque_piece_percent": 41, "daylight_through_a_10_nm_film_percent": 24, "width_of_hyperbolic_range_eV": null, "absorption_of_a_small_sphere_in_water_um2_per_um3": {"400 to 700 nm": 19, "700 to 1350 nm": 4.9}, "mean_interband_ε2_from_800_to_2500_nm": 37}, "structure": {"cell": {"a": 5.986}, "sites": [["Sc", "4a", 0, 0, 0], ["Co", "4c", 0.25, 0.25, 0.25], ["Ni", "4d", 0.75, 0.75, 0.75], ["Zn", "4b", 0.5, 0.5, 0.5]], "relaxed_in": "r²SCAN", "starting_structure": "a calculated one from the Open Quantum Materials Database"}, "ground_state": {"method": "r²SCAN", "program": "dft", "energy_above_hull_meV_per_atom": 82, "magnetic_order": "antiferromagnetic"}, "notes_on_the_results": {"notes": ["The free electrons' plasma energy is 3.74 eV (3.8 along a, 3.8 along b and 3.5 along c). The mean ε₁ first rises through zero at 1.02 eV, but with an ε₂ of 36 that is too damped to count as a plasmon. The lowest zero that is sharp, or has little loss, is the plasmon at 14.42 eV.", "Up to 8 eV, the mean ε₂ of the transitions between bands has a local peak of 12 at 4.4 eV. It is already over 1 at 0.3 eV, the lowest energy that is looked at, so no onset is given. A clear window, in which it stays under 1 just above the plasmon, is looked for only where the plasmon lies under 5 eV.", "The absorption of a small sphere of it in water has no strong, clear peak between 0.5 and 5 eV, but rises to 58 μm² per μm³ by 5 eV. The sphere's plasmon needs ε₁ near −3.5 and a small ε₂.", "From 0.96 eV to 1.86 eV, ε₁ is negative for one polarisation and positive for another, and that is the widest of several such stretches. But to count as hyperbolic it has to be larger in size than ε₂ in both, and no such range is 0.05 eV wide. Within that stretch it comes nearest at 1.64 eV, where ε is −4.6 + 25i along a and 3.6 + 26i along c.", "The order of its spins splits polarisations that the structure makes alike, so its contrast between polarisations and any hyperbolic range may owe something to that order, and aren't given as values.", "The remaining notes are on the crystal's structure and ground state.", "In its magnetic order, a distortion strains the crystal by up to 1.8%, which is averaged out in the structure that is given."]}, "run_times": {"this_property": ["r²SCAN single point with independent-particle optics (8 atoms, 2,048 k-points, 124 bands, k·p interpolation between the k-points, spin-polarised): 2.1 min on 16 vCPUs (AMD EPYC)."]}}